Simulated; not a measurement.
{"formula": "ErH3", "space_group": "Fm-3m", "property": "band gap", "method": {"name": "HSE06, without phonons or spin–orbit coupling", "program": "our DFT code", "known_error": "In our tests HSE06 closed several narrow gaps, of up to 0.3 eV, and an optical one of 0.75 eV. A zero can also be false where the real crystal has a lower symmetry."}, "notes": ["The remaining notes are on the crystal's structure and ground state.", "Er is calculated as trivalent, with its 4f electrons held in the core, so their moment and levels are left out. Its PAW file is pslibrary's, regenerated with an added f projector that was set by agreement with VASP."], "caution": "The crystal's structure or ground state is in some doubt; see the notes after the results.", "structure": {"cell": {"a": 5.067}, "sites": [["Er", "4a", 0, 0, 0], ["H", "4b", 0.5, 0.5, 0.5], ["H", "8c", 0.25, 0.25, 0.25]], "relaxed_in": "r²SCAN", "starting_structure": "a calculated one from the Open Quantum Materials Database"}, "values": {"band_gap_eV": 0.0}, "ground_state": {"method": "r²SCAN", "program": "our DFT code", "energy_above_hull_meV_per_atom": 91, "band_gap_eV": 0.0, "magnetic_order_without_4f_moments": "none"}, "notes_on_the_results": {"notes": ["The valence and conduction bands overlap, by at least 0.30 eV.", "The remaining notes are on the crystal's structure and ground state.", "The crystal lies 91 meV per atom above another structure of this formula, one from the Materials Project in space group P-3c1."]}, "run_times": {"this_property": ["Our DFT code, HSE06 single point with band energies (4 atoms, 432 k-points, bands at 5 k-points): 33 s on 16 vCPUs (AMD EPYC)."]}}